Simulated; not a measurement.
{"what": "The passage of one HF molecule from the gas through monolayer 1H-MoS₂ with a 21.8° tilt boundary of pentagons and heptagons, with S–S bonds.", "series": ["Gases through monolayer 1H-MoS₂ with a 21.8° tilt boundary of pentagons and heptagons, with S–S bonds (the gas changes)", "HF through openings in monolayer 1H-MoS₂ (the opening changes)"], "method": "Plane-wave PAW DFT in VASP 6.6.1, with Gaussian smearing of 0.01 eV, and a correction of the energy for the cell's dipole. Structures, and every value that names no other method, are from r²SCAN+rVV10 on Γ alone, at its own lattice constant. Structures, paths and vibrations are on quicker settings (450 eV, coarser grids and softer datasets), and the values under energies are single points at 500 eV. At each minimum and top the next lower total moment was tried too. So was the next higher, if the free guest and the empty sheet have that much, if moments were opposed, or if the gap for turning a spin was under 1.2 eV. Where a low-lying state had two or more unpaired electrons on separate atoms, one start with those opposed was tried as well. The values of HSE06+D3(BJ), rev-vdW-DF2, RPBE+D3(0) are single points at those structures, from r²SCAN+rVV10's lowest spin state and any of another total within 0.4 eV, and not their own minima or saddles. D3 is added by the library dftd3, with no three-body term. Each value under energies includes the change that r²SCAN+rVV10 gave on a shifted 2×2 k-mesh. The periodic cell is neutral, with one guest, and the sheet free-standing, with no substrate or field. Spin is collinear, with no spin–orbit coupling. Energies are static, with no zero-point or thermal terms, except where they say so.", "search": "The learned potential PET-MAD-S 1.6 proposed the structures. It relaxed the gas from 36 random places and turns within the sheet, each at a fixed height and within 2.3 Å of the defect's middle, and from ten above it. From 4 of the lowest of those in which the gas and the sheet stayed whole, it pulled the gas out to both sides, which gave no whole way through. For its well, r²SCAN+rVV10 also relaxed the gas from just over that middle, in two turns. Minima were relaxed in r²SCAN+rVV10 with every atom free and the cell fixed. No way was tried on which the gas comes out in pieces or changes atoms with the sheet, and reactions weren't searched for, so a lower route or minimum may exist.", "lab_check": "This kind missed four of its five marks against measurements, in r²SCAN+rVV10, one of them only for want of two rates. The barriers out of bilayer silica's cage for Ar, Kr and Xe are 1% under, 11% over and 22% over those that we infer from release temperatures on Ru (Zhong et al., Adv. Funct. Mater. 29, 1806583), so their rise from Ar to Xe is 57% too steep. Ten wells on graphene are 19% deeper in all than values scaled from graphite's, and neon's twice as deep. Three wells' heights are within 4%. Of twelve measured limits on rates through perfect sheets, ten are met, and for two we have no rate. We found no measured barrier for a known vacancy, boundary or hole, so those are unchecked.", "known_errors": "The search can miss a lower path or minimum. Eight random cases were searched again, harder and from another seed: seven gave the same within 2 meV, and one a top 16% higher. In cells 1.8 times as large, three cases on graphene and h-BN had tops and wells within 7%. The other functionals are at the main one's lattice constant, so part of their spread is strain. In graphene and h-BN, RPBE gains about 0.8 eV for each Å by which the sheet's bonds lengthen in all, which can be most of a low barrier, and rev-vdW-DF2 a third of that. On the chalcogenides that turns the relaxations' noise into up to 0.01 eV, or all of helium's well. ", "definitions": "Energies count from the free, relaxed gas and the empty sheet, unless they say otherwise. The path runs from above the sheet to below it. A height is that of the gas's centre of mass over the sheet's middle plane, as that lies about the opening. A well is a minimum in which the gas is whole, and none of its atoms lies within 1.2 times their covalent radii's sum of one of the sheet's. A minimum that fails that test counts as bonded, but for a noble gas's. The energy that is simply called the well's is that of the lowest before the path's first hump, or where the faces are alike, of any deeper one after its last, whose mirror image would come first. One within the opening is any between the first and last humps, and can lie outside the sheet. The contacts are the shortest, and the tightest for the atoms' covalent radii, and needn't be whole shells. An element's widening is the mean move, away from the gas and within the sheet's plane, of its atom that is nearest to the gas and any up to 0.3 Å further. A tilt is the angle of the line from its F to its H from the upward normal.", "empty_sheet": {"cell": "Mo40S80", "lattice_constant_A": 3.176, "faces_are_alike": true, "widest_straight_channel_radius_to_the_nuclei_A": 2.02, "cell_moment_muB": 0, "gap_between_the_cells_levels_at_Γ_eV": {"r²SCAN+rVV10": 0.1, "HSE06+D3(BJ)": 0.57}, "about": "The cell holds two opposed boundaries, 10.5 Å apart. Its sides were relaxed beforehand in another program (our DFT code), and scaled to this lattice constant. The second boundary has the other element's like bonds, and the gap can be its."}, "free_gas": {"bonds_A": ["F–H 0.928"], "moment_muB": 0}, "outcome": "There is no barrier to give, as the learned potential found no way on which the gas came through whole and left the sheet's atoms in their places. DFT didn't test that.", "energies": {"well_over_the_free_gas_eV": {"r²SCAN+rVV10": -0.204, "HSE06+D3(BJ)": -0.181, "rev-vdW-DF2": -0.177, "RPBE+D3(0)": -0.155}}, "agreement": {"well_over_the_free_gas": "The 4 functionals span 0.049 eV (24% of r²SCAN+rVV10's value), and agree on the sign."}, "well": {"height_A": 4.0, "from_the_axis_A": 0.35, "tilt_degrees": 124, "own_bonds_A": ["F–H 0.940"], "closest_contacts_A": ["H to S 2.26"], "bader_charge_e": -0.04, "largest_move_of_a_sheet_atom_A": 0.01, "cell_moment_muB": 0, "gap_between_the_cells_levels_at_Γ_eV": {"r²SCAN+rVV10": 0.1, "HSE06+D3(BJ)": 0.56}}, "structures": {"about": "Cartesian positions in Å, from r²SCAN+rVV10, of the guest and then of 30 of the sheet's atoms about its way.", "cell": [[16.949, 0.0, 0.0], [0.0, 20.992, 0.0], [0.0, 0.0, 17.0]], "empty": ["Mo -0.55 2.24 0.00", "S -1.19 3.99 1.55", "S -1.19 3.99 -1.54", "S -1.87 1.03 1.67", "S -1.87 1.03 -1.67", "S 1.22 1.80 1.53", "S 1.22 1.80 -1.53", "Mo 2.41 3.28 0.00", "Mo -0.55 -2.24 0.00", "S 1.22 -1.80 1.53", "S 1.22 -1.80 -1.53", "S -1.87 -1.03 1.67", "S -1.87 -1.03 -1.67", "S -1.20 -3.99 1.54", "S -1.20 -3.99 -1.55", "S 4.20 3.06 1.60", "S 4.20 3.06 -1.60", "S -4.80 0.00 1.56", "S -4.80 0.00 -1.56", "Mo 2.41 -3.28 0.00", "S 1.80 -5.02 -1.56", "Mo -3.67 1.41 0.00", "Mo 4.80 1.41 0.00", "Mo 4.80 -1.41 0.00", "S 4.20 -3.06 1.60", "S 4.20 -3.06 -1.60", "Mo 1.90 0.00 0.00", "S 3.68 0.00 1.56", "S 3.68 0.00 -1.56", "Mo -3.67 -1.41 0.00"], "well": ["F 0.26 -0.18 4.03", "H 0.66 -0.85 3.50", "Mo -0.55 2.24 0.00", "S -1.19 3.99 1.55", "S -1.19 3.99 -1.55", "S -1.87 1.04 1.68", "S -1.87 1.03 -1.67", "S 1.22 1.81 1.53", "S 1.22 1.80 -1.53", "Mo 2.41 3.28 0.00", "Mo -0.56 -2.24 0.00", "S 1.22 -1.80 1.52", "S 1.22 -1.80 -1.52", "S -1.88 -1.03 1.67", "S -1.87 -1.03 -1.67", "S -1.20 -3.99 1.55", "S -1.20 -3.99 -1.54", "S 4.20 3.07 1.60", "S 4.20 3.06 -1.60", "S -4.80 0.00 1.56", "S -4.80 0.00 -1.56", "Mo 2.41 -3.29 0.01", "S 1.80 -5.02 -1.56", "Mo -3.67 1.41 0.00", "Mo 4.80 1.42 0.00", "Mo 4.80 -1.41 0.00", "S 4.20 -3.06 1.60", "S 4.19 -3.06 -1.59", "Mo 1.90 0.01 0.00", "S 3.68 0.01 1.57", "S 3.68 0.00 -1.56", "Mo -3.67 -1.42 0.00"]}, "run_times": ["r²SCAN+rVV10 relaxations of the perfect sheet's unit in VASP, at eight lattice constants (3 atoms): 1,317 s on 8 vCPUs (AMD EPYC).", "r²SCAN+rVV10 relaxation in VASP, with any trials of other spin states, 5 runs (120 to 122 atoms): 13,428 to 28,060 s each on 32 vCPUs (AMD EPYC, Intel Xeon).", "r²SCAN+rVV10 relaxation in VASP, with any trials of other spin states (2 atoms): 159 s on 8 vCPUs (Intel Xeon).", "a search for resting places and paths, by the learned potential PET-MAD-S 1.6 (122 atoms): 969 s on 8 vCPUs (Intel Xeon).", "single points in VASP, with any trials of other spin states, by r²SCAN+rVV10, rev-vdW-DF2, RPBE+D3(0), 2 runs (120 to 122 atoms): 23,058 to 33,805 s each on 16 vCPUs (AMD EPYC).", "single points in VASP, with any trials of other spin states, by r²SCAN+rVV10, HSE06+D3(BJ) (122 atoms): 36,547 s on 32 vCPUs (AMD EPYC).", "the guest's vibrations by finite differences, in r²SCAN+rVV10, in VASP (2 atoms): 469 s on 8 vCPUs (AMD EPYC).", "single points in VASP, with any trials of other spin states, by r²SCAN+rVV10, rev-vdW-DF2, RPBE+D3(0) (2 atoms): 346 s on 8 vCPUs (AMD EPYC).", "single points in VASP, with any trials of other spin states, by r²SCAN+rVV10, HSE06+D3(BJ) (2 atoms): 257 s on 8 vCPUs (AMD EPYC).", "a hybrid's single point in VASP, with no result as it passed its time limit: 54,004 s on 32 vCPUs (AMD EPYC).", "single points in VASP, with any trials of other spin states, by r²SCAN+rVV10, HSE06+D3(BJ) (120 atoms): 49,395 s on 60 vCPUs (Intel Xeon).", "single points in VASP, with any trials of other spin states, by r²SCAN+rVV10 (2 atoms): 62 s on 8 vCPUs (AMD EPYC)."]}